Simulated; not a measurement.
{"formula": "SrB2S4", "space_group": "Cccm", "property": "elastic stiffness", "method": {"name": "r²SCAN, from the stresses under strains of about 1% with the atoms relaxed, at 0 K", "program": "dft", "known_error": "In our tests of r²SCAN on semiconductors and insulators without moments, the bulk modulus was typically 6% from the measured one (167 crystals), and the shear modulus 4%, mostly too high (57)."}, "notes": ["The constants are the independent ones, in Voigt's notation, with x along a and y in the plane of a and b.", "The first three moduli are a polycrystal's, as Hill's means of Reuss's and Voigt's bounds, and they give the sound speeds and the Debye temperature. The hydrostatic bulk modulus is a single crystal's, in the limit of zero pressure. The minimum conductivity is Cahill's estimate of what vibrations alone would carry in the same solid fully disordered, at high temperature, and isn't the crystal's.", "An elastically stable crystal can still have unstable vibrations.", "The remaining notes are on the crystal's structure and ground state.", "The gap in r²SCAN is typically 20 to 30% too narrow, by our tests."], "values": {"bulk_modulus_GPa": 48.4, "shear_modulus_GPa": 28.8, "young_modulus_GPa": 72.1, "poisson_ratio": 0.25, "elastically_stable": true, "elastic_constants_GPa": {"C11": 171, "C12": 20.3, "C13": 19.6, "C22": 75.1, "C23": 28.1, "C33": 74.6, "C44": 22.4, "C55": 20.3, "C66": 29.1}, "density_g_per_cm3": 2.87, "hydrostatic_bulk_modulus_GPa": 46.0, "bulk_modulus_bounds_GPa": [46.0, 50.8], "shear_modulus_bounds_GPa": [26.4, 31.2], "universal_anisotropy_index": 1.0, "bulk_over_shear_modulus": 1.68, "young_moduli_along_x_y_z_GPa": [163, 63.5, 63.2], "linear_compressibilities_along_x_y_z_per_TPa": [3.75, 8.91, 9.06], "longitudinal_sound_speed_km_per_s": 5.5, "transverse_sound_speed_km_per_s": 3.17, "mean_sound_speed_km_per_s": 3.52, "debye_temperature_K": 388, "minimum_lattice_thermal_conductivity_W_per_m_K": 0.91}, "structure": {"cell": {"a": 5.201, "b": 10.26, "c": 10.288}, "sites": [["Sr", "4a", 0, 0, 0.25], ["B", "8l", 0.0002, 0.2534, 0], ["S", "8k", 0.25, 0.25, 0.1395], ["S", "8l", 0.2457, 0.8897, 0]], "relaxed_in": "r²SCAN", "starting_structure": "a calculated one from the Alexandria database"}, "ground_state": {"method": "r²SCAN", "program": "dft", "energy_above_hull_meV_per_atom": 0, "magnetic_order": "none"}, "run_times": {"this_property": ["r²SCAN relaxation in a fixed cell for the elastic constants, 7 runs (14 atoms, 81 k-points): from 7 s (2 steps) to 12 s (5 steps) on 16 vCPUs (AMD EPYC), summing to 66 s."]}}